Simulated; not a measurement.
{"formula": "RbKSrCl4", "space_group": "I4mm", "property": "effective masses", "method": {"name": "r²SCAN+rVV10 without spin–orbit coupling or phonons, as the bare bands' conductivity masses, averaged over each edge's carriers at 300 K", "program": "The DFT code and BoltzTraP2 26.3.1", "known_error": "We have no test on bands as narrow as its holes', whose masses depend strongly on the functional, and whose real carriers often hop as small polarons, while in our tests the electrons' masses of 12 semiconductors were 8% off HSE06's."}, "notes": ["A carrier's mass is the harmonic mean over directions.", "The distance to the next band is the least at one k-point, among the states within 0.1 eV of the edge.", "Coordinates of k are in the reciprocal axes of the conventional cell.", "The remaining notes are on the crystal's structure and ground state.", "The gap of a halide in r²SCAN+rVV10 is typically 25 to 35% too narrow, by our tests."], "structure": {"cell": {"a": 5.549, "c": 16.271}, "sites": [["Rb", "2a", 0, 0, 0], ["K", "2a", 0, 0, 0.2779], ["Sr", "2a", 0, 0, 0.637], ["Cl", "2a", 0, 0, 0.4632], ["Cl", "2a", 0, 0, 0.8096], ["Cl", "4b", 0, 0.5, 0.1407]], "relaxed_in": "r²SCAN+rVV10", "starting_structure": "a calculated one from the Alexandria database"}, "values": {"electron_mass_mₑ": 0.48, "electron_masses_by_direction_mₑ": {"in the ab plane": 0.47, "along c": 0.51}, "electron_density_of_states_mass_mₑ": 0.48, "effective_density_of_conduction_states_at_300_K_per_cm3": 8.2e+18, "conduction_bottom_at": "Γ", "distance_to_the_next_conduction_band_eV": 0.86, "hole_mass_mₑ": 5.4, "hole_masses_by_direction_mₑ": {"in the ab plane": 6.4, "along c": 4.2}, "hole_density_of_states_mass_mₑ": 7.1, "effective_density_of_valence_states_at_300_K_per_cm3": 4.7e+20, "valence_top_at": "zone-boundary point k = (0.5, 0.5, 0)", "distance_to_the_next_valence_band_eV": 0.0}, "ground_state": {"method": "r²SCAN+rVV10", "program": "dft", "energy_above_hull_meV_per_atom": 115, "magnetic_order": "none"}, "run_times": {"this_property": ["r²SCAN+rVV10 single point with band energies, 2 runs (7 atoms, 32 k-points): 19 s (bands at 30 k-points) and 20 s (bands at 72 k-points) on 4 vCPUs (Intel Xeon).", "r²SCAN+rVV10 single point with band energies, 3 runs (7 atoms, 32 k-points): from 6 s (bands at 320 k-points) to 17 s (bands at 168 k-points) on 16 vCPUs, summing to 34 s.", "BoltzTraP2, band interpolation and Boltzmann transport (7 atoms, 6 bands, 230 irreducible k-points): 3 s on 4 vCPUs (AMD EPYC).", "Together these used 12 vCPU-minutes."]}}